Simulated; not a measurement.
{"formula": "Ag7AsS6", "space_group": "P2_13", "property": "relaxed structure and ground state", "method": {"name": "optB86b-vdW", "program": "VASP 6.6.1", "in_general": "The crystal is relaxed with density functional theory in VASP, a plane-wave PAW code, using optB86b-vdW, a nonlocal van der Waals functional, with spin. DFT starts from a learned potential's guess (PET-MAD or PET-OMat) where that lies near the starting structure, and from the starting structure too where the guess goes far. A few collinear magnetic orders are tried wherever a moment survives, and the relaxation keeps the starting symmetry unless such an order lowers it. All this is at 0 K, for perfectly ordered crystals, without zero-point energy, spin–orbit coupling or a Hubbard U. VASP gives the energies, forces and stresses, and our own optimiser moves the atoms and the cell, with the stress corrected for the finite cutoff."}, "structure": {"cell": {"a": 10.45}, "sites": [["Ag", "4a", 0.3451, 0.3451, 0.3451], ["Ag", "12b", 0.0069, 0.282, 0.0111], ["Ag", "12b", 0.076, 0.9018, 0.7352], ["As", "4a", 0.7497, 0.7497, 0.7497], ["S", "4a", 0.2125, 0.2125, 0.2125], ["S", "4a", 0.4783, 0.4783, 0.4783], ["S", "4a", 0.8724, 0.8724, 0.8724], ["S", "12b", 0.1258, 0.1219, 0.8638]], "relaxed_in": "optB86b-vdW", "starting_structure": "a measured one from the Crystallography Open Database", "before_relaxation": {"space_group": "P2_13", "cell": {"a": 10.475}, "sites": [["Ag", "4a", 0.354, 0.354, 0.354], ["Ag", "12b", 0.009, 0.2733, 0.0185], ["Ag", "12b", 0.0746, 0.9034, 0.7349], ["As", "4a", 0.7527, 0.7527, 0.7527], ["S", "4a", 0.2202, 0.2202, 0.2202], ["S", "4a", 0.4868, 0.4868, 0.4868], ["S", "4a", 0.8736, 0.8736, 0.8736], ["S", "12b", 0.1234, 0.1279, 0.8575]]}}, "values": {"volume_Å3_per_atom": 20.38, "density_g_per_cm3": 5.95, "formation_energy_eV_per_atom": -0.074, "band_gap_eV": 0.42, "least_direct_gap_eV": 0.42, "magnetic_order": "none"}, "measured": ["Measured at an unlisted temperature: a = 10.475 Å (Pertlik, Journal of Solid State Chemistry, 1994; COD 9012202). The relaxed volume is 0.7% smaller. In the measured cell, the relaxed fractional coordinates put every atom within 0.17 Å of its measured place."], "notes_on_the_results": {"notes": ["Relaxed Ag₇AsS₆: space group P2_13, 56 atoms in the primitive cell, 20.38 Å³ per atom, 5.95 g/cm³", "Neighbours: Ag1 has 2 S at 2.40 and 2.41 Å (180° apart) and 3 Ag at 2.94 Å. Ag2 has 4 S (3 at 2.50 to 2.59 and 1 at 3.09 Å) and 4 Ag (1 at 2.95, 1 at 2.99 and 2 at 3.20 Å). Ag3 has 4 S at 2.52 to 2.75 Å and 3 Ag (1 at 2.94, 1 at 2.95 and 1 at 2.99 Å) [AgS₄, with angles of 89 to 136°]. As has 4 S (3 at 2.21 and 1 at 2.22 Å) [AsS₄ tetrahedron]. S1 has 7 Ag (1 at 2.40, 3 at 2.52 and 3 at 3.09 Å). S2 has 7 Ag (1 at 2.41, 3 at 2.53 and 3 at 2.75 Å). S3 and S4 have 1 As at 2.21 to 2.22 Å and 3 Ag at 2.50 to 2.71 Å.", "Formation energy: −0.074 eV per atom, from fcc Ag (space group Fm-3m), grey As (space group R-3m) and orthorhombic S₈ (space group Fddd).", "Magnetism: no moments survive from a start with parallel spins.", "Band gap (optB86b-vdW): 0.42 eV, direct, at Γ. The valence bands are as high at a point near k = (0.43, 0.43, 0.43), to within 0.01 eV. Here k is in the reciprocal axes of the conventional cell."]}, "run_times": {"this_calculation": ["The learned potential PET-MAD, first guess at the structure, which DFT may not use (56 atoms): 13 s on 4 vCPUs (AMD EPYC).", "VASP, optB86b-vdW single point, 3 runs (56 atoms): from 7.0 min (3×3×3 k-mesh) to 9.0 min (16 k-points) on 32 vCPUs, summing to 25 min.", "The learned potential PET-OMat, finite-difference Hessian to precondition DFT's relaxation (56 atoms): 21 s on 4 vCPUs (Intel Xeon).", "VASP, optB86b-vdW relaxation (56 atoms, 3×3×3 k-mesh, 4 steps): 25 min on 32 vCPUs (AMD EPYC).", "VASP, optB86b-vdW single point with band energies (56 atoms, 3×3×3 k-mesh, bands at 83 k-points): 2.2 h on 32 vCPUs (AMD EPYC).", "Together these used 98 vCPU-hours."]}}